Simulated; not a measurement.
{"material": "amorphous Ge₃₂Te₃₅S₃₃", "nominal_atomic_percent": {"Ge": 32.0, "S": 33.0, "Te": 35.0}, "how_its_cells_were_made": "A learned potential (a NEP) cooled 6 melts of about 100 atoms (starting temperature 1200 K) at 0.7 K/ps, under 0.3 GPa, and another, PET-MAD, annealed them. VASP, in r²SCAN+rVV10 without spin, then relaxed each glass's atoms and volume at 0 K. The melts were cooled under a load, which was chosen to bring six trial glasses near their measured densities. So fast a quench leaves more disorder than a real glass has, and the composition may really crystallise or unmix.", "cell": "Number 6 of 6. One cell's values scatter about the glass's.", "atoms_in_the_cell": {"Ge": 32, "S": 33, "Te": 35}, "structure": {"method": "A learned potential's quench, last relaxed in r²SCAN+rVV10 by our DFT code.", "cubic_cell_side_angstrom": 14.47, "positions_angstrom": {"Ge": [[5.5, 13.32, 5.65], [12.49, 6.69, 4.94], [5.75, 8.39, 10.07], [2.4, 4.01, 4.84], [11.69, 1.55, 2.65], [6.69, 1.0, 3.92], [2.62, 2.85, 8.12], [11.31, 6.26, 10.99], [6.26, 4.56, 10.05], [4.26, 13.85, 7.77], [4.05, 6.0, 7.87], [10.54, 5.71, 7.49], [11.97, 8.97, 13.64], [6.38, 12.73, 1.87], [13.44, 13.57, 4.93], [3.01, 12.64, 0.75], [12.5, 10.15, 10.44], [1.25, 11.49, 3.61], [2.41, 1.29, 13.78], [12.48, 13.9, 8.99], [9.67, 6.15, 14.16], [13.78, 3.66, 3.64], [0.27, 8.03, 5.11], [5.9, 12.19, 10.19], [9.51, 12.43, 9.56], [12.02, 2.79, 8.98], [4.65, 9.37, 7.25], [2.22, 4.03, 1.3], [11.58, 3.49, 13.29], [11.73, 0.03, 11.23], [0.05, 10.97, 6.78], [5.63, 0.8, 9.31]], "S": [[4.62, 0.14, 4.05], [0.49, 9.39, 3.35], [4.99, 13.25, 14.42], [7.91, 3.14, 10.35], [4.59, 7.08, 5.92], [10.78, 2.0, 10.7], [5.88, 14.15, 11.24], [0.98, 3.0, 14.23], [6.27, 5.48, 8.07], [7.47, 12.44, 8.61], [3.69, 8.12, 9.2], [12.57, 10.86, 12.56], [9.33, 4.26, 13.04], [14.09, 12.7, 2.82], [12.66, 11.38, 5.78], [7.69, 0.28, 2.1], [0.72, 8.9, 7.16], [10.58, 13.51, 7.92], [1.76, 14.46, 1.03], [3.3, 11.7, 2.78], [13.21, 1.2, 7.88], [1.81, 11.94, 5.78], [13.95, 1.63, 2.74], [10.53, 3.43, 7.45], [4.01, 11.97, 8.98], [12.65, 6.27, 7.2], [0.33, 3.75, 5.64], [9.89, 13.25, 11.61], [6.77, 8.96, 8.21], [3.95, 3.43, 6.35], [9.66, 6.51, 9.33], [2.79, 2.72, 3.07], [7.47, 0.0, 5.81]], "Te": [[1.53, 0.12, 11.65], [7.7, 1.92, 8.25], [13.61, 6.95, 13.23], [6.99, 3.55, 4.07], [9.73, 8.15, 12.44], [11.99, 5.65, 0.84], [11.33, 9.08, 1.73], [2.65, 6.63, 4.29], [6.32, 6.47, 11.76], [10.78, 1.21, 0.21], [7.79, 6.24, 1.42], [5.52, 9.4, 0.76], [10.39, 11.67, 1.86], [10.88, 14.16, 4.2], [10.74, 8.74, 5.15], [0.51, 5.73, 2.29], [1.73, 10.92, 13.75], [2.92, 8.6, 0.23], [4.89, 2.12, 14.35], [8.03, 3.46, 1.44], [6.82, 11.08, 4.94], [8.18, 11.55, 0.19], [10.16, 9.94, 9.35], [13.39, 0.18, 13.2], [1.91, 0.42, 7.35], [5.73, 9.01, 3.52], [14.31, 11.99, 9.3], [13.74, 4.09, 10.38], [4.28, 4.84, 0.01], [5.89, 10.28, 11.87], [9.1, 6.56, 5.48], [11.22, 3.93, 3.73], [4.15, 2.75, 10.29], [1.41, 5.1, 8.86], [13.59, 7.86, 10.24]]}}, "density": {"method": "The volume that VASP's r²SCAN+rVV10 gave after the learned potential's quench.", "known_error": "It was about 4% under the measured density in 32 chalcogenide glasses and films.", "g_per_cm3": 4.3}, "thermal_conductivity": {"method": "Calculated by the harmonic theory of Allen and Feldman, in r²SCAN+rVV10 without spin, by our plane-wave PAW DFT code. That relaxed the cell's atoms again at its volume, to 0.003 eV/Å, and found its force constants by perturbation theory, at 300 eV and Γ. They were interpolated to 4×4×4 wavevectors, with the long-ranged forces of the Born charges. A mode's diffusivity sums its couplings to the others by the heat flux, and we gave that sum's delta function a Gaussian's standard deviation of 0.45 meV, which is four spacings of the lower half of the modes. The modes have Bose–Einstein statistics, and the structure is frozen at every temperature. Anharmonicity, the long free paths of sound waves, any electrons' heat and a film's interfaces are left out.", "known_error": "It usually reads low, and it failed its check on changes. For about 35 chalcogenide glasses and films at room temperature, it gave a median of about 0.75 of the measured value, and 0.6 to 1.15 for eight in ten. Most bulk selenides read about 0.7, as did Ge₂Sb₂Te₅, the best-measured film, while one laboratory's films and two Te-rich glasses mostly read high. It followed the changes among bulk Ge–Ga–Se glasses, but among like tellurides it did worse than assuming none. Other temperatures are unchecked, and many such glasses soften or crystallise below 600 K.", "at_300_k_w_per_m_k": 0.14, "along_x_y_and_z_at_300_k_w_per_m_k": [0.108, 0.183, 0.128], "by_temperature_w_per_m_k": {"100 K": 0.124, "150 K": 0.133, "200 K": 0.137, "250 K": 0.139, "300 K": 0.14, "400 K": 0.141, "500 K": 0.142, "600 K": 0.142}}, "dielectric_response": {"method": "Perturbation theory in r²SCAN+rVV10 by our DFT code, on one shifted k-point, with the ions' part from the harmonic modes at Γ. One soft mode can dominate that part in a cell.", "known_error": "These weren't checked against measurements, and defect levels in a quenched cell's gap can inflate them. In 99 chalcogenide cells the electronic constant was a median 6% above that of a method in VASP, and the static one 9%. In this cell, the program warned that the k-points may be too few for this response.", "electronic_dielectric_constant": 9.88, "static_dielectric_constant": 16.9, "mean_born_charges_e": {"Ge": 2.33, "S": -1.88, "Te": -0.36}}, "run_times": ["r²SCAN+rVV10 relaxation, perturbation theory with a field and Allen–Feldman sums in our DFT code (100 atoms): 838 s on 16 vCPUs (AMD EPYC)."]}